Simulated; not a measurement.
{"fragment": "BH2", "formula": "BH2", "covered_by": "Me-amd*, 4 in the cell, or 2.5 a nm²", "abbreviations": {"Me-amd": "N,N'-dimethylacetamidinate, C4H9N2"}, "face": "Rh(111)", "about": "Part of a network of reactions for the thermal atomic layer deposition of Rh on itself. The slab was cut from the crystal at rev-vdW-DF2's lattice (a = 3.811 Å), and is 6.6 Å thick, with its lowest 50% of atoms held. In rev-vdW-DF2's tests of this slab with Cl, CO and an adatom, a finer k-mesh than the energies' moved an energy of adsorption by up to 0.01 eV (0.6%), a wider cell (where the site was the same) by 0.04 eV (2.1%), and more held layers by 0.06 eV (3.0%), where the percentages are of those energies' mean size. The clean slab has no moment in rev-vdW-DF2, but r²SCAN+rVV10 has a magnetic state that is 3 meV an atom lower, which isn't used.", "method": "Plane-wave PAW DFT in our DFT code. rev-vdW-DF2 made the structures and vibrations, from starts that learned potentials proposed, and r²SCAN+rVV10, optB88-vdW and RPBE are single points on those structures. optB88-vdW is close kin to rev-vdW-DF2, so their agreement shows little. RPBE has no dispersion, so it binds large fragments too weakly, to the slab and to each other. A star marks what is adsorbed. Energies are electronic, with no zero-point energy unless they say so. PET-MAD ran with D3 dispersion. The slab is Rh100, with its lowest 50 atoms held, in a cell of 1.57 nm² by 25 Å, with a dipole correction. Its k-mesh is 2×2 shifted for structures and 3×3 for energies, which are extrapolated from a Gaussian smearing of 0.2 eV. Each energy had a search for lower electronic states. rev-vdW-DF2's also tested for a magnet, and the other methods have spin only where it found one. In a bond or a structure the slab's atoms are marked (s) and the layer's (l), and z is from the slab's highest atom under the layer alone. Atoms count as bonded within 1.22 times the sum of their covalent radii plus 0.1 Å, and hollows of different stacking aren't told apart. Wavenumbers are with the slab held still, so by the reduced mass the stretch of a bond to one of its atoms is too low, by up to about half where that atom is much the lighter. The layer is held still too, so the stretch of a heavy atom's bond to one of its light atoms can be several times too low. The layer's copies are spectators, and whatever the equation names is added to them. Every structure has that same count, which stay whole on the slab but are arranged anew, and its energy is taken against the layer alone, as its own search arranged it, which needn't be the lowest way. What is added can squeeze the spectators into the rest of a small cell, which can cost more than on a wide face at this coverage. Only a metal atom that is added, bare or in a complex, may bond to spectators, and not if one of its ligands is their like. Any other bond to one counts as another species, and so as another step. Whether such a layer would form, or last at a process's temperature, isn't tested here.", "the_layer_alone_in_rev-vdW-DF2": {"copies_by_their_bonds": {"N to 1 Rh (×2)": 4}}, "known_errors": ["Against 9 binding energies of H, O and small molecules on Ru, Rh and Ir, derived from measurements, the mean absolute error was 0.33 eV (29% of the mean size) in rev-vdW-DF2, 0.49 (43%) in r²SCAN+rVV10, 0.33 (29%) in optB88-vdW and 0.29 (25%) in RPBE. In rev-vdW-DF2, all of them were too strong. RPBE's error is mostly that of NH₃ and two alkanes, which it binds too weakly or not at all. In rev-vdW-DF2, 7 differences between them of over 0.2 eV (0.61 on average) were 25% off, and 100% had the right sign. So rev-vdW-DF2 missed our pass mark (0.2 eV and 25%, with differences under 50% off and 85% right in sign). Trends between faces are barely tested. No measured case had a halogen, a precursor or a large ligand, or was on Mo or a compound.", "That check is of clean faces. Among spectators only two values were checked, water's binding among O on Ru and CO's barrier to burning among O on Rh (with 0.44 of a layer, against the measured 0.5), and the mean absolute error was 0.18 eV (20% of the mean size) in rev-vdW-DF2, 0.33 (37%) in r²SCAN+rVV10, 0.18 (21%) in optB88-vdW and 0.27 (30%) in RPBE. These are too few for a pass.", "A lower arrangement may exist. A fragment that is no step's reactant has seldom had such a start.", "Of 161 random states and tops on covered faces, a search twice as long from another seed found one lower by over 0.1 eV for 29 (18%), by 1.12 eV at most, and only a higher one for 25. It found one for 1 of the 2 that had none.", "In 14 random cases with no spin in the narrower cells, VASP's r²SCAN+rVV10 gave the saddles' heights over their two ends within 0.008 eV of this program's on average (1.0% of their mean size), and 0.04 eV at worst."], "search": "The learned potential PET-MAD relaxed 73 starts, and then 32 changes to the lowest. Some were set aside, as a spectator broke up (19 starts); it broke up (5 starts). Another learned potential relaxed the lowest again. DFT relaxed 4 of the proposed structures.", "reaction": "BH3(g) → BH2* + 0.5 H2(g)", "its_energy_eV": {"covered": {"rev-vdW-DF2": -2.3, "r²SCAN+rVV10": -2.51, "optB88-vdW": -2.15, "RPBE": -1.71, "range": "0.80 eV, 37% of their mean size (0.36 eV without RPBE)", "signs": "agree"}, "clean": {"rev-vdW-DF2": -2.29, "r²SCAN+rVV10": -2.53, "optB88-vdW": -2.11, "RPBE": -1.83}}, "rise_from_the_clean_face_eV": {"rev-vdW-DF2": -0.01, "r²SCAN+rVV10": 0.02, "optB88-vdW": -0.03, "RPBE": 0.12, "range": "0.15 eV, of values near zero (0.05 eV without RPBE)", "signs": "too near zero to tell"}, "in_rev-vdW-DF2": {"bonded": "B to 3 Rh; H to 1 Rh", "bonded_on_the_clean_face": "B to 3 Rh; H to 1 Rh", "bonds_to_the_slab_Å": {"B1–Rh(s)": [2.1, 2.1, 2.12], "H2–Rh(s)": [1.65]}, "own_bonds_Å": {"B1–H2": 1.45, "B1–H3": 1.22}, "bader_charge_e": 0.03, "bader_charges_e": {"B1": 0.83, "H2": -0.23, "H3": -0.57}, "work_function_eV": {"the_layer_alone": 3.09, "with_it": 3.13}, "wavenumbers_cm-1": "304 324 382 508 542 597 1075 1786 2414", "to_the_nearest_spectators_Å": ["H2–C(l) 2.89", "B1–H(l) 3.13", "H3–H(l) 3.57"], "structure_Å": "B1 0.00 0.00 1.34; H2 -0.04 1.42 1.60; H3 0.03 -0.38 2.49; Rh(s) -1.37 -0.76 -0.07; Rh(s) 1.36 -0.74 -0.08; Rh(s) 0.00 1.60 -0.05; C(l) 0.05 4.10 2.69; H(l) -2.52 -0.10 3.18; H(l) -1.12 -3.70 3.13"}, "notes": ["Some of the clean face's values are from a cell of another width."], "run_times": ["a search for a fragment's layers with the learned potential PET-MAD (220 atoms): 6,507 s on 16 vCPUs (AMD EPYC).", "anneals by molecular dynamics, and relaxations with a learned potential, and not DFT (160 atoms): 91 s on one shared H100.", "relaxations with a learned potential, and not DFT, 2 runs (160 to 163 atoms): 2 to 4 s each on one shared H100.", "rev-vdW-DF2 relaxation of a slab in our DFT code, 8 runs (160 to 163 atoms): 204 to 1,209 s each on 16 vCPUs (AMD EPYC, Intel Xeon).", "rev-vdW-DF2 single point on a slab in our DFT code, with a search for lower electronic states, 3 runs (160 to 163 atoms): 145 to 1,406 s each on 16 vCPUs (AMD EPYC, Intel Xeon).", "a search for a fragment's poses with the learned potential PET-MAD (103 atoms): 155 s on 16 vCPUs (AMD EPYC).", "a search for a fragment's poses among spectators with the learned potential PET-MAD (163 atoms): 652 s on 16 vCPUs (Intel Xeon).", "r²SCAN+rVV10 single point on a slab in our DFT code, with a search for lower electronic states, 2 runs (160 to 163 atoms): 426 to 904 s each on 16 vCPUs (AMD EPYC, Intel Xeon).", "optB88-vdW single point on a slab in our DFT code, with a search for lower electronic states, 2 runs (160 to 163 atoms): 118 to 123 s each on 16 vCPUs (AMD EPYC).", "RPBE single point on a slab in our DFT code, with a search for lower electronic states, 2 runs (160 to 163 atoms): 143 to 175 s each on 16 vCPUs (AMD EPYC, Intel Xeon).", "rev-vdW-DF2 force constants of an adsorbate by finite differences in our DFT code (163 atoms): 661 s on 16 vCPUs (AMD EPYC)."]}